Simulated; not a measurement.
{"formula": "CuAuAl", "space_group": "C2/m", "property": "Mössbauer parameters", "of": {"nucleus": "197Au"}, "method": {"name": "r²SCAN", "program": "dft", "known_error": "Those of linear gold(I) were 11 to 38% too small, and those of square-planar gold(III) up to 1.9 mm/s off, most of all where the measured one is near zero."}, "notes": ["Spin–orbit coupling is left out, which can move the gradients at and beside Au. In our tests it moved some heavy elements' by next to nothing, and Bi's in Bi₂Se₃ by over half.", "The line was fitted to shifts from −1.47 to +2.45 mm/s, so one outside that range may be further off."], "caution": "The crystal's structure or ground state is in some doubt; see the notes after the results.", "structure": {"cell": {"a": 8.335, "b": 3.624, "c": 6.428, "beta": 105.52}, "sites": [["Cu", "4i", 0.1405, 0, 0.4346], ["Au", "4i", 0.4039, 0, 0.2651], ["Al", "4i", 0.3247, 0, 0.854]], "relaxed_in": "r²SCAN", "starting_structure": "a calculated one from the Alexandria database"}, "values": {"sites": {"Au": {"isomer_shift_mm_per_s": null, "quadrupole_splitting_mm_per_s": 1.53, "Vzz_1e21_V_per_m2": 13.6, "asymmetry": 0.62, "Vzz_axis": "along b"}}}, "ground_state": {"method": "r²SCAN", "program": "dft", "energy_above_hull_meV_per_atom": 20, "magnetic_order": "none"}, "notes_on_the_results": {"notes": ["The parameters are for atoms at rest. Velocities are for the γ ray of 77.3 keV. The splitting has the sign of eQVzz, for the ground level's tabulated quadrupole moment Q of +547 mb (Stone, IAEA, INDC(NDS)-0833, 2021).", "At Au the isomer shift comes out as +4.37 mm/s.", "By Löwdin's projections in the DFT code, Au's d orbitals hold 9.61 electrons, and dxy + dx²−y² − (dxz + dyz)/2 − dz² is −0.04, with z along the axis of Vzz. These counts move charge from anions to cations, so they compare only between sites with like neighbours, and to about 0.03 electron. A positive imbalance makes Vzz more positive, but uneven p orbitals, which aren't counted, often outweigh it.", "The isomer shift is against a source in Pt, from the density at the nucleus by a straight line that is fitted to the measured shifts of 12 sites. It misses those by nearly a fifth of their range, so the shift isn't given as a value.", "The remaining notes are on the crystal's structure and ground state.", "Another structure of this formula, one from Alexandria in space group I4mm, lies 6 meV per atom below the crystal."]}, "run_times": {"this_property": ["r²SCAN single point with electric field gradients (6 atoms, 4,500 k-points): 57 s on 16 vCPUs (Intel Xeon).", "r²SCAN single point with electric field gradients on a coarser k-mesh as a check (6 atoms, 2,160 k-points): 85 s on 4 vCPUs (Intel Xeon).", "r²SCAN single point (6 atoms, 972 k-points): 62 s on 4 vCPUs (Intel Xeon).", "Together these used 25 vCPU-minutes."]}}